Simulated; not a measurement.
{"formula": "ScTaO4", "space_group": "Pnc2", "property": "Seebeck coefficient against doping and temperature", "of": {"carriers": "holes"}, "method": {"name": "Boltzmann equation at a constant relaxation time, on r²SCAN's bands with spin–orbit coupling", "program": "The DFT code and BoltzTraP2 26.3.1", "known_error": "In our only tests with gaps over 1 eV in r²SCAN, on three oxides and TiCoSb, whose gaps reach 2.2 eV, it fell short of all 14 measured coefficients, typically by a third."}, "notes": ["BoltzTraP2 interpolated the bands from 170 k-points that symmetry leaves distinct, and misses further points near the edges by about 1 meV.", "Each mass is that of one parabolic band with as many holes and the same conductivity or Seebeck coefficient.", "The values without an axis are for grains of all orientations side by side.", "While one sign of carrier conducts, the coefficient depends on how the relaxation time changes with energy, and not on its length. The second set of values has scattering in proportion to the density of states, which in doped crystals missed measurements by more, nearly always falling short, and sometimes had the wrong sign.", "Doping only moves the Fermi level in the static crystal's bands, which is crude at 10²¹ per cm³. Phonon drag and polarons are left out, and whether the crystal can be so doped or so heated isn't calculated.", "The remaining notes are on the crystal's structure and ground state.", "In a wide-gap oxide of Ti, V, Nb, Ta, Mo or W, the gap in r²SCAN is typically 0 to 15% below the measured edge of absorption, by our tests."], "caution": "Some of these results are doubtful; see the notes after them.", "structure": {"cell": {"a": 5.141, "b": 4.781, "c": 5.686}, "sites": [["Sc", "2a", 0, 0, 0], ["Ta", "2b", 0.5, 0, 0.354], ["O", "4c", 0.1862, 0.212, 0.2857], ["O", "4c", 0.342, 0.738, 0.5638]], "relaxed_in": "r²SCAN", "starting_structure": "a calculated one from the Alexandria database"}, "values": {"net_doping_per_cm3": [1e+18, 1e+19, 1e+20, 1e+21], "seebeck_coefficient_microvolt_per_K": {"300 K": [744, 547, 352, 176], "600 K": [838, 640, 442, 248], "900 K": [878, 680, 482, 284]}, "seebeck_coefficient_with_scattering_by_density_of_states_microvolt_per_K": {"300 K": [636, 439, 249, 113], "600 K": [770, 572, 375, 193], "900 K": [833, 634, 437, 245]}, "seebeck_coefficient_by_axis_microvolt_per_K": {"a": {"300 K": [693, 496, 306, 180], "600 K": [890, 692, 496, 312], "900 K": [931, 733, 535, 338]}, "b": {"300 K": [791, 593, 398, 211], "600 K": [860, 662, 464, 265], "900 K": [888, 690, 492, 293]}, "c": {"300 K": [741, 542, 347, 164], "600 K": [817, 619, 421, 225], "900 K": [856, 658, 460, 263]}}, "conductivity_over_relaxation_time_1e18_per_ohm_m_s": {"300 K": [0.0058, 0.058, 0.57, 5.3], "600 K": [0.0048, 0.048, 0.48, 4.6], "900 K": [0.0042, 0.042, 0.42, 4.1]}, "conductivity_over_relaxation_time_by_axis_1e18_per_ohm_m_s": {"a": {"300 K": [0.0022, 0.022, 0.2, 1.4], "600 K": [0.0019, 0.019, 0.19, 1.9], "900 K": [0.0021, 0.021, 0.21, 2.2]}, "b": {"300 K": [0.0034, 0.034, 0.34, 3.7], "600 K": [0.0037, 0.037, 0.37, 3.8], "900 K": [0.0035, 0.035, 0.35, 3.5]}, "c": {"300 K": [0.012, 0.12, 1.2, 11], "600 K": [0.0088, 0.088, 0.88, 8.3], "900 K": [0.0069, 0.069, 0.69, 6.6]}}, "fermi_level_below_the_valence_band_top_eV": {"300 K": [-0.15, -0.09, -0.03, 0.04], "600 K": [-0.37, -0.25, -0.13, 0.0], "900 K": [-0.61, -0.43, -0.26, -0.07]}, "conductivity_mass_in_electron_masses": {"300 K": [4.8, 4.9, 4.9, 5.4], "600 K": [5.9, 5.9, 5.9, 6.1], "900 K": [6.8, 6.8, 6.8, 6.9]}, "seebeck_mass_in_electron_masses": {"300 K": [7.0, 7.0, 7.2, 7.8], "600 K": [7.2, 7.2, 7.2, 7.2], "900 K": [6.5, 6.6, 6.5, 6.5]}, "highest_power_factor_over_relaxation_time_1e10_W_per_m_K2_s": {"300 K": 16, "600 K": 28, "900 K": 33}, "doping_at_that_power_factor_per_cm3": {"300 K": 1e+21, "600 K": 1e+21, "900 K": 1e+21}, "seebeck_coefficient_at_that_power_factor_microvolt_per_K": {"300 K": 176, "600 K": 248, "900 K": 284}, "gap_of_these_bands_eV": 4.13}, "ground_state": {"method": "r²SCAN", "program": "dft", "energy_above_hull_meV_per_atom": 17, "magnetic_order": "none"}, "notes_on_the_results": {"notes": ["The bands have a gap of 4.13 eV, against a gap of 4.15 eV without spin–orbit coupling.", "Within 0.3 eV of their top, the valence bands have maxima at Γ (one valley), at Γ (one valley, 0.06 eV lower), at the zone-boundary point k = (0, 0.5, 0) (one valley, 0.16 eV lower), at a point near k = (0.12, 0, 0) (2 valleys, in one spin–orbit branch, 0.17 eV lower) and further off at other points. Here k is in the reciprocal axes of the conventional cell. Valleys with a barrier of under 15 meV between them count as one. Where the coupling parts the spins, a valley that is named for a point may lie beside it.", "The highest power factor is sought among the dopings of 10¹⁷ to 10²¹ per cm³ that give the coefficient the carriers' own sign, and leave the Fermi level within 0.5 eV of the gap. At 300, 600 and 900 K it is still rising at one of those limits.", "The remaining notes are on the crystal's structure and ground state.", "The crystal lies 17 meV per atom above another structure of this formula, one from the Materials Project in space group P2/c."]}, "run_times": {"this_property": ["r²SCAN+SOC single point with band energies, 3 runs (12 atoms, 72 k-points): from 11 s (bands at 6 k-points) to 25 s (bands at 129 k-points) on 16 vCPUs (AMD EPYC), summing to 54 s.", "BoltzTraP2, band interpolation and Boltzmann transport (12 atoms, 26 bands, 170 irreducible k-points): 11 s on 4 vCPUs (AMD EPYC).", "BoltzTraP2, band interpolation and search for valleys (12 atoms, 26 bands, 170 irreducible k-points): 4 s on 4 vCPUs (AMD EPYC).", "Together these used 15 vCPU-minutes."]}}